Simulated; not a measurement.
{"formula": "Ca2CuAuAs2", "space_group": "P-6m2", "property": "plasma frequency and Fermi velocity", "method": {"name": "r²SCAN", "program": "The DFT code and BoltzTraP2 26.3.1", "known_error": "In our tests on 28 metals, its plasma frequencies missed the measured ones by 13% in the median and were mostly too high, most of all in the magnets Fe and FeSn, at 1.7 and 2.6 times the measured."}, "notes": ["BoltzTraP2 interpolated the bands from 5627 irreducible k-points. The sums over the Fermi surface are at 300 K, without spin–orbit coupling. The plasma frequency is Drude's, unscreened. All electrons are taken to have one mean free path λ, which isn't calculated. Correlations that make electrons heavier are left out."], "caution": "Some of these results are doubtful; see the notes after them.", "structure": {"cell": {"a": 4.307, "c": 7.938}, "sites": [["Ca", "2g", 0, 0, 0.247], ["Cu", "1c", "1/3", "2/3", 0], ["Au", "1f", "2/3", "1/3", 0.5], ["As", "1d", "1/3", "2/3", 0.5], ["As", "1e", "2/3", "1/3", 0]], "relaxed_in": "r²SCAN", "starting_structure": "a calculated one from the Open Quantum Materials Database"}, "values": {"plasma_frequency_eV": 0.66, "rms_fermi_velocity_1e5_m_per_s": 4.82, "resistivity_times_mean_free_path_1e-16_ohm_m2": 629, "lowest_plasma_frequency_eV": 0.23, "highest_plasma_frequency_eV": 0.79, "resistivity_times_mean_free_path_along_best_axis_1e-16_ohm_m2": 459, "resistivity_times_mean_free_path_along_worst_axis_1e-16_ohm_m2": null}, "ground_state": {"method": "r²SCAN", "program": "dft", "energy_above_hull_meV_per_atom": 27, "magnetic_order": "none"}, "notes_on_the_results": {"notes": ["The plasma frequency is 0.79 eV in the ab plane and 0.23 along c, with a root mean square of 0.66. On their own k-mesh, these sums have 0.015 states per eV and atom at the Fermi level.", "The resistivity times λ is 459 × 10⁻¹⁶ Ω m² in the ab plane and 2400 along c, with a harmonic mean of 629. A product of over 999 isn't given as a value, since it is only rough, and the k-mesh's noise can make it far too low.", "In this method it has few carriers, whose number rests on a slight overlap of the bands, so these figures are only rough."]}, "run_times": {"this_property": ["r²SCAN single point with band energies, 2 runs (6 atoms, 405 k-points): 20 s (bands at 64 k-points) and 29 s (bands at 135 k-points) on 4 vCPUs (Intel Xeon).", "r²SCAN single point with band energies, 11 runs (6 atoms, 405 k-points): from 10 s (bands at 320 k-points) to 38 s (bands at 2,028 k-points) on 16 vCPUs, summing to 3.4 min.", "BoltzTraP2, band interpolation and Boltzmann transport, 5 runs (6 atoms, 4 bands): from 3 s (135 irreducible k-points) to 37 s (2,028 irreducible k-points) on 4 vCPUs (AMD EPYC), summing to 57 s.", "BoltzTraP2, band interpolation and Boltzmann transport (6 atoms, 4 bands, 5,627 irreducible k-points): 4.1 min on 32 vCPUs (AMD EPYC).", "Together these used 3.2 vCPU-hours."]}}